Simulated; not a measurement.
{"formula": "Y3Au3Sb4", "space_group": "I-43d", "property": "point defect", "of": {"defect": "Te on Sb's site"}, "method": {"name": "HSE06 supercell at one k-point, with the atoms held where r²SCAN left them after a search in PBEsol, and corrected for its size", "program": "VASP 6.6.1, with our DFT code for the band gap and the permittivities, and pydefect 0.10.1 for the correction"}, "notes": ["Charges from +1 to −1 were calculated, in a supercell of 60 atoms whose images lie 9.9 Å apart. There, at one mean-value k-point, away from Γ, VASP relaxed ten defect structures with PBEsol, and then, with r²SCAN, the best at each charge that the defect held. A relaxation stops, often at its first step in the second functional, once it is predicted to gain under 4 meV more in the first or 8 meV in the second, and that gain is counted. One that runs out of steps may have up to 50 meV left. The size correction (after Kumagai and Oba) uses a static permittivity of 31.", "Only the nearest neighbours are listed, so longer bonds may be left out.", "A shallow level's depth isn't the hybrid's own, since the model takes its mass and permittivity from the study in r²SCAN."], "caution": "Some of these results are doubtful; see the notes after them.", "values": {"host_band_gap_eV": 0.97, "stable_charges": [1, 0], "further_charges_may_be_stable": true, "transition_levels": [{"charges": "+1/0", "above_valence_band_eV": 0.97, "below_conduction_band_eV": 0.0, "kind": "shallow donor"}]}, "structure": {"cell": {"a": 9.908}, "sites": [["Y", "12a", 0.375, 0, 0.25], ["Au", "12b", 0.875, 0, 0.25], ["Sb", "16c", 0.0867, 0.0867, 0.0867]], "relaxed_in": "r²SCAN", "starting_structure": "a measured one from the Crystallography Open Database"}, "ground_state": {"method": "r²SCAN", "program": "our DFT code", "energy_above_hull_meV_per_atom": 0, "magnetic_order": "none"}, "notes_on_the_results": {"notes": ["VASP then ran HSE06 on two of the defect's structures and on the perfect cell, with the atoms held. Those are the states that were stable in r²SCAN or might become so, and the hybrid hasn't tested any other charge. The valence-band top is the perfect cell's highest level, moved by r²SCAN's step from its k-point to the true top, and the gap of 1.0 eV is HSE06's by our DFT code. These values leave out spin–orbit coupling, which narrows the ground state's gap by 0.07 eV.", "As the Fermi level rises through the gap, the defect's charge goes from +1 to 0. (+1/0) is shallow: no deeper state of its electron was found, and a hydrogen-like model with a calculated band mass of 0.33 free-electron masses binds it by under 0.01 eV. No negative state was found to be stable in the gap.", "Counting from the valence-band top, the study from r²SCAN's energies, in the same gap, has (+1/0) shallow, under 0.01 eV from the conduction-band bottom by a hydrogen-like model.", "At a charge of +1, it has 3 Au at 2.84 Å and 6 Y at 3.46 to 3.49 Å, where Sb had 3 Au at 2.78 Å and 6 Y at 3.39 to 3.47 Å.", "In HSE06 some of the charge is in a band at a charge of 0, so that state is left out.", "At a charge of −1 the extra electrons spread widely from each of the search's usual starting structures that settled in PBEsol, whose conduction band lies too low. So four distorted starting structures were relaxed again at a k-point where that band lies 0.22 eV higher. None gave a settled structure with those electrons localised in the gap. A DX centre isn't ruled out.", "These further numbers aren't settled. A state at a charge of 0 isn't counted, since some of the charge is in a band. If it is counted, then by HSE06's own states, at +1 and 0, (+1/0) lies 0.37 eV inside the conduction band. The energy of so spread an electron depends on the cell. At its one k-point, the perfect crystal's lowest empty level lies 0.56 eV above the conduction-band bottom, and the electron gains up to 0.09 eV by exchange with itself.", "The remaining notes are on the crystal's structure and ground state.", "Without spin–orbit coupling, a narrow gap in r²SCAN of a compound of Sb, Te, Hg or Tl can be too wide as well as too narrow."], "on_the_method": {"known_error": "Twenty donors' levels were 0.13 eV from measured ones on average, but the eight deeper than 0.1 eV were 0.3 off and the worst 1.2."}}, "run_times": {"this_property": ["Our DFT code, r²SCAN single point (20 atoms, 3×3×3 k-mesh): 10 s on 4 vCPUs (AMD EPYC).", "Our DFT code, HSE06 single point with band energies (20 atoms, 32 k-points, bands at 1 k-point): 2.7 min on 16 vCPUs (AMD EPYC).", "Our DFT code, r²SCAN single point with band energies (20 atoms, 32 k-points, bands at 4 k-points): 15 s on 4 vCPUs (AMD EPYC).", "Our DFT code, r²SCAN DFPT Γ-point phonons, permittivity and Born charges with their ground state (20 atoms, 4×4×4 k-mesh, further k-points of its own for the field's response): 4.9 min on 16 vCPUs (AMD EPYC).", "pydefect, finite-size charge corrections, 10 runs: 2 to 3 s each on 4 vCPUs (AMD EPYC), summing to 22 s.", "Its runs, timed or not, include those on the perfect crystal, and the semilocal search for the defect's structures."]}}